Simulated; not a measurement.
{"material": "amorphous Hf₆₄Si₃₀Ti₆ oxide", "nominal_atomic_percent": {"Hf": 21.33, "O": 66.67, "Si": 10.0, "Ti": 2.0}, "how_its_cells_were_made": "The learned potential PET-MAD-S 1.6 cooled 6 melts of about 100 atoms (starting temperature 4200 to 4400 K) at 92 to 97 K/ps, with its pressure corrected to DFT's, to 45% of their starting temperature, and then to 300 K in a few ps. VASP, in r²SCAN+rVV10 without spin, then relaxed each glass's atoms and volume at 0 K. Springs kept the hot anions from pairing. So fast a quench leaves more disorder than a real glass has, and the composition may really crystallise or unmix.", "cell": "Number 5 of 6. One cell's values scatter about the glass's.", "atoms_in_the_cell": {"Hf": 21, "O": 66, "Si": 10, "Ti": 2}, "structure": {"method": "A learned potential's quench, last relaxed in r²SCAN+rVV10 by our DFT code.", "cubic_cell_side_angstrom": 10.539, "positions_angstrom": {"Hf": [[4.87, 1.84, 2.63], [10.11, 4.42, 4.45], [6.31, 9.34, 6.83], [8.43, 9.22, 10.06], [7.15, 7.31, 4.5], [1.76, 5.03, 9.55], [3.85, 2.56, 8.94], [0.22, 7.89, 4.32], [1.14, 0.95, 9.38], [4.01, 7.32, 9.34], [9.32, 6.01, 0.85], [7.37, 3.92, 2.41], [6.17, 7.07, 1.44], [3.77, 10.17, 0.6], [1.55, 2.45, 6.52], [3.37, 4.44, 4.33], [7.74, 3.8, 9.55], [8.91, 1.54, 6.68], [9.63, 6.23, 7.73], [3.17, 10.28, 4.45], [7.19, 10.41, 3.38]], "O": [[5.63, 3.73, 9.62], [4.14, 10.07, 6.46], [10.17, 7.92, 0.56], [7.1, 9.5, 8.69], [0.92, 5.9, 8.06], [4.84, 5.98, 0.33], [7.79, 7.54, 0.42], [7.69, 7.49, 6.7], [9.58, 5.04, 9.68], [5.15, 0.24, 3.92], [6.9, 1.93, 2.95], [2.68, 0.92, 7.9], [2.46, 1.38, 5.13], [5.62, 7.22, 8.11], [0.59, 3.2, 3.02], [1.69, 4.07, 5.32], [5.29, 3.64, 4.4], [9.49, 9.1, 3.27], [4.73, 8.36, 0.65], [3.17, 7.99, 7.33], [9.33, 10.13, 6.84], [0.15, 1.55, 7.72], [0.59, 2.2, 0.42], [3.22, 5.63, 2.7], [8.15, 10.46, 1.32], [0.87, 9.97, 4.52], [2.1, 7.27, 10.16], [3.29, 3.82, 0.12], [0.02, 7.83, 6.32], [7.32, 9.29, 5.07], [3.77, 9.46, 9.13], [0.97, 5.47, 1.07], [6.39, 5.58, 5.88], [0.06, 0.79, 2.37], [9.76, 0.26, 9.93], [1.9, 3.22, 8.5], [4.25, 2.74, 6.82], [9.63, 8.25, 8.61], [3.46, 5.52, 8.74], [7.4, 5.17, 0.7], [3.64, 5.91, 5.59], [0.88, 6.01, 3.71], [9.05, 6.81, 4.26], [6.77, 3.14, 6.62], [9.59, 5.1, 6.22], [6.66, 0.78, 6.37], [2.98, 0.36, 2.46], [8.34, 2.38, 8.42], [1.28, 9.59, 7.91], [5.29, 0.76, 1.07], [7.59, 5.43, 8.25], [7.93, 3.94, 4.44], [5.25, 7.92, 5.56], [8.29, 2.76, 0.76], [3.14, 2.9, 2.85], [8.86, 0.78, 4.36], [1.65, 7.81, 2.14], [6.52, 5.9, 3.07], [5.45, 1.4, 8.52], [5.42, 3.69, 1.67], [2.7, 8.26, 4.77], [10.2, 2.63, 5.57], [2.99, 1.32, 10.31], [1.6, 9.77, 0.27], [6.61, 8.48, 2.83], [9.22, 4.83, 2.48]], "Si": [[4.78, 4.37, 0.35], [3.03, 9.77, 7.69], [10.37, 9.05, 7.38], [1.77, 6.15, 2.33], [3.68, 7.48, 5.83], [1.21, 8.24, 0.57], [10.12, 10.54, 3.72], [6.7, 6.36, 7.31], [6.57, 4.05, 5.32], [5.68, 1.93, 7.03]], "Ti": [[1.55, 2.13, 2.11], [9.37, 1.26, 0.9]]}}, "density": {"method": "The volume that VASP's r²SCAN+rVV10 gave after the learned potential's quench.", "known_error": "It was 4% from the measured density (root mean square) in 45 oxide glasses and dense films.", "g_per_cm3": 7.35}, "thermal_conductivity": {"method": "Calculated by the harmonic theory of Allen and Feldman, in r²SCAN+rVV10 without spin, by our plane-wave PAW DFT code. That relaxed the cell's atoms again at its volume, to 0.003 eV/Å, and found its force constants by perturbation theory, at 500 eV and Γ. They were interpolated to 4×4×4 wavevectors, with the long-ranged forces of the Born charges. A mode's diffusivity sums its couplings to the others by the heat flux, and we gave that sum's delta function a Gaussian's standard deviation of 1.3 meV, which is four spacings of the lower half of the modes. The modes have Bose–Einstein statistics, and the structure is frozen at every temperature. Anharmonicity, the long free paths of sound waves, any electrons' heat and a film's interfaces are left out.", "known_error": "It usually reads low, and it failed its check on films. For about 55 bulk oxide glasses at room temperature, it gave a median 0.8 of the measured value, and 0.65 to 1.1 for eight in ten. About a quarter of those were measured as diffusivities, which we multiplied by our own heat capacities. For 19 oxide and nitride films the median was 0.8 too, but that range was 0.5 to 1.6, and it predicted the changes between one laboratory's films no better than assuming none. In–Zn and In–Ga–Zn oxides read 0.45 to 0.75, and no oxide of Hf or Zr could be checked. Other temperatures are nearly unchecked, and the cold values can be much lower still, as Si₃N₄'s was at 100 K.", "at_300_k_w_per_m_k": 0.703, "along_x_y_and_z_at_300_k_w_per_m_k": [0.656, 0.734, 0.72], "by_temperature_w_per_m_k": {"100 K": 0.337, "150 K": 0.473, "200 K": 0.574, "250 K": 0.649, "300 K": 0.703, "400 K": 0.775, "500 K": 0.816, "600 K": 0.842}}, "dielectric_response": {"method": "Perturbation theory in r²SCAN+rVV10 by our DFT code, on a shifted 2×2×2 mesh, with the ions' part from the harmonic modes at Γ. One soft mode can dominate that part in a cell.", "known_error": "These weren't themselves checked against measurements. In 356 oxide cells both constants were a median 2% above those of a method in VASP, whose static constant erred by about 25% against measured oxides. That one was 1.6 to 1.8 times too high for five of nine films with much La or Zr, and only 0.4 to 0.6 of the four highest measured constants, those of Nb₂O₅, SrTa₂O₆, LaLuO₃ and a bismuth borate.", "electronic_dielectric_constant": 3.93, "static_dielectric_constant": 14.4, "mean_born_charges_e": {"Hf": 4.94, "O": -2.24, "Si": 3.49, "Ti": 4.4}}, "run_times": ["r²SCAN+rVV10 relaxation, perturbation theory with a field and Allen–Feldman sums in our DFT code (99 atoms): 667 s on 16 vCPUs (AMD EPYC)."]}